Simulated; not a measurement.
{"title": "F₂ breaking the Ge–Si back bond of (*Ge)(*Si)(*SiF)GeF, on Si₀.₅Ge₀.₅(100)-(2×1), with one F on each dimer atom, at site 5", "sort": "cleavage of a back bond", "process": "chemical etching, by neutral molecules or atoms in a vacuum, with no ions, light or solvent", "equation": "(*Ge)(*Si)(*SiF)GeF + F₂(g) → (*Ge)(*SiF)GeF₂ + *SiF", "notation": "A star marks an atom that is bound to the rest of the solid, a dot a dangling bond, and (g) one molecule or atom in the gas.", "surface": "Si₀.₅Ge₀.₅(100)-(2×1), with one F on each dimer atom. It was made from the H-ended face, with F in place of each H.", "molecules": ["F₂, fluorine"], "series": [{"series": "A molecule breaks one of a surface atom's bonds (the proton's relay: none; the surface: Si₀.₅Ge₀.₅(100)-(2×1), with one F on each dimer atom; the site: 5; the bond: to *Si (a back bond); the atom's end groups: F; the atom's bonds to the solid: 3)", "what_changes": "the etchant", "here": "F₂"}, {"series": "A molecule breaks one of a surface atom's bonds (the etchant: F₂; the proton's relay: none; the surface: Si₀.₅Ge₀.₅(100)-(2×1), with one F on each dimer atom; the site: 5; the atom's end groups: F; the atom's bonds to the solid: 3; the kind of bond: one to the solid)", "what_changes": "the bond", "here": "to *Si (a back bond)"}, {"series": "A molecule breaks one of a surface atom's bonds (the etchant: F₂; the proton's relay: none; the atom's end groups: F; the atom's bonds to the solid: 3; the kind of bond: one to the solid)", "what_changes": "the surface and its site, and where an atom has unlike bonds the one that breaks", "here": "Si₀.₅Ge₀.₅(100)-(2×1), with one F on each dimer atom; site 5; (*Ge)(*Si)(*SiF)GeF; bond to *Si (a back bond)"}, {"series": "A molecule breaks one of a surface atom's bonds (the etchant: F₂; the proton's relay: none; the surface: Si₀.₅Ge₀.₅(100)-(2×1), with one F on each dimer atom; the site: 5; the atom's end groups at first: F; the kind of bond: one to the solid; the earlier steps' gas: F₂)", "what_changes": "the number of earlier steps on that atom, and where an atom has unlike bonds the one that breaks", "here": "0, (*Ge)(*Si)(*SiF)GeF, bond to *Si (a back bond)"}, {"series": "A molecule breaks one of a surface atom's bonds (the etchant: X₂; the proton's relay: none; the surface: Si₀.₅Ge₀.₅(100)-(2×1), with one X on each dimer atom; the site: atom 54, (*Ge)(*Si)(*SiX)GeX; the bond: to *Si (a back bond); the atom's end groups: X; the atom's bonds to the solid: 3)", "what_changes": "the halogen X", "here": "F"}], "method": {"slab": "The slab was cut from the bulk crystal, with 7 atomic layers and an H-capped back. The lowest 2 layers and their H are held. For this record DFT relaxed all but the 32 held atoms of the slab's 80 (Ge₂₈Si₂₈H₁₆F₈), in a periodic cell of 11.07 by 11.07 Å at 90° (1.22 nm²) that is 25 Å high. The cell's sides and the held atoms' places were set beforehand, with our DFT code, another plane-wave PAW code.", "dft": "Plane-wave PAW DFT in VASP 6.6.1, with a cutoff of 500 eV, a 2×2 mesh of k-points shifted from Γ by 0.5 and 0.5 of a step, Gaussian smearing of 0.01 eV and a dipole correction. Each gas is one molecule in a box, at the same cutoff. The PAW datasets are VASP's F_GW_new, Ge_GW, Ge_d, H_GW and Si, whose projectors are applied in real space on slabs. Of an element's two, the one with the d shell as valence is for its atoms in the bonds that the search named, those that leave, those bound to N, O or F before the step, and a gas's. Structures were converged on r²SCAN+rVV10's own forces, to 0.03 eV/Å unless a doubt says otherwise, by our optimiser, in which a learned potential only chooses the next point. Each energy is then a single point from a fresh start, with its total moment held at a whole number. Where a closed shell on a slab had orbitals that polarise easily, or a narrow gap, a start with opposed moments was tried too, and a triplet if that won, if the gap was narrow or, in r²SCAN+rVV10, if one atom had filled and empty levels close together. A molecule with a small gap was tried at other total moments. Other methods began from r²SCAN+rVV10's moments, and on a slab kept an open shell's total. The lowest state is given, and that search can miss a lower one. The values in HSE06-D3(BJ), rev-vdW-DF2 and RPBE are such single points on r²SCAN+rVV10's structures, and not those methods' own minima or saddles. RPBE has no dispersion term, so can put a state that dispersion binds, as it does a large adsorbed molecule, far too high. Short launches in RPBE start each run, seed its spins, and print the charges of r²SCAN+rVV10's orbitals, which they then hold still. Their energies and forces, of which VASP can warn, aren't used. HSE06's exact exchange is on VASP's coarser grid (PRECFOCK = Fast), which by an estimate puts about 1% of such cases off by 0.02 to 0.05 eV, or over 10% of a small value.", "search": "Paths were searched with the potential PET-MAD (PET-MAD-S 1.6, learned from r²SCAN without spin), with D3(BJ) added. From 1 choice of reacting atoms it relaxed 80 poses with the bonds half made, tried to climb from 16 of them to saddles, and drove the bonds from 26 other starts, and found 0 paths. A path, or another reaction altogether, may exist. Beside those counts, a second search from 40 new starts, with another learned potential, offered DFT no further path. Paths that begin after some other reaction were refused. That was so for 24 of the first search's tries, so another reaction may come first. Products with no other broken bond were also sought from every side of the bond. A further try sought open lines along which to lead the etchant to the bond, but none looked promising in PET-MAD, so DFT followed none.", "zero_point_terms": "They are harmonic, from the vibrations of 10 atoms at and around the reacting bonds, with all the others held. DFT's are from central differences of 0.03 Å, which soften the turning of an X–H, so that a free H₂'s or HF's reads up to about 200i cm⁻¹. "}, "known_errors": ["Where 17 saddles from the same search were set against experiments, mostly for small molecules on silicon and metals, r²SCAN+rVV10's energy from the gas was off by 0.38 eV on average (70% of their mean size), and too low in 16. Against seven measured activation energies of eliminations from silanes, halodisilanes and germanes in the gas, r²SCAN+rVV10 with zero-point terms was off by 0.18 eV on average (8%), and missed our mark on the changes between like reactions (0.28 eV off, or about 100% of their mean size). On those molecules ωB97M-V (7%) and CCSD(T) (5%) met our marks. The highest step of one atom's removal didn't predict the measured activation energies of eight whole etches of Si and SiO₂, and missed our mark. Three of those, all by halogens or their atoms, had a stage for which no path to a stable product was found, and the other five were off by 0.8 eV on average (about 80%). These checks, and any counts of repeated searches, are from calculations in our DFT code, another code. The quickest 26 of 28 steps that were searched afresh in both codes had the same sort of outcome, though in one a search found only a part of the path. Their r²SCAN+rVV10 barriers and other energies differed by a mean 0.018 eV (under 2%), and by at most 0.05 eV but for two reaction energies (0.13 and 0.28 eV), whose searches probably found different products. The other 2 weren't compared.", "In a random 44 steps with a whole barrier, a harder search from another seed moved that by a mean 0.04 eV (3%), and lowered no highest saddle by over 0.05 eV, but in two it found only a barrier 0.3 or 0.5 eV (5 or 48%) higher. Of eight with a partial or stray path, it lowered one by 1.05 eV (75% of those barriers' mean). Of 11 with no barrier, it gave a saddle in one. ", "Energies are electronic ones, extrapolated to no smearing, with no zero-point, thermal or entropy terms and no spin–orbit coupling. They hold for this slab and coverage, and the slab's size wasn't varied for this case."], "doubts": ["In this step both of the molecule's halves form new bonds. A step in which one atom is taken and the rest escapes as a radical wasn't searched, and may be easier.", "The alloy is one random arrangement, with each layer half Ge and every dimer Si–Ge, whereas Ge gathers at a real face."], "reacting_bonds": {"mechanism_searched": "The reacting Ge atom gains F, and the Si atom from which it parts gains F.", "where_the_product's_search_began": "directly", "bonds_to_form": ["Ge54–F81", "Si43–F82"], "bonds_to_break": ["F81–F82", "Ge54–Si43"]}, "outcome": "No path for this step was found, so the barrier is unknown. The search ended thus: “The search with the potential found no path.” The product is the lowest that a separate search with the potential found, relaxed by DFT.", "values": [{"quantity": "barrier", "definition": "No path was found.", "eV": null}, {"quantity": "reaction energy", "definition": "The energy of the surface after the step less that of the reactants apart. It's negative where the step releases energy.", "eV": {"r²SCAN+rVV10": -6.46, "HSE06-D3(BJ)": -6.12, "rev-vdW-DF2": -6.11, "RPBE": -5.5}, "agreement": "The slab's 3 methods with dispersion agree on the sign, and span 0.35 eV, or 5% of r²SCAN+rVV10's value. RPBE, without dispersion, has the same sign as r²SCAN+rVV10.", "zero_point_term_to_add_eV": {"r²SCAN+rVV10": 0.06}}], "states": {"about": "All of these are r²SCAN+rVV10's, unless a key names another method. An atom's number is its place in the cell, and a bonded neighbour is any atom within about 1.3 times the sum of the covalent radii, which at a saddle can be a mere contact. Energies count from the surface before the step, with any arriving gas far away. A slab's gap and edges are those of the whole thin slab at its k-points, surface states and underside included, so they aren't the material's own. Those points omit Γ, so they can overstate even the slab's gap, and serve only to compare states. Where a molecule has no bound empty level, its LUMO is a state of its box. The dipole is the whole cell's, and is positive where its positive end is on top. Bader's charges are left out where their basins were doubtful, and on a slab with covalent bonds between like atoms, where their signs can mislead. Hirshfeld's are on another scale, and are usually several times smaller. ", "in_order": [{"state": "the surface before the step", "is": "a minimum", "lengths_Å": {"Ge54–Si43": 2.4}, "bonded_neighbours_Å": {"Si43": "Si51 2.34, Si35 2.37, Si34 2.37, Ge54 2.40", "Ge54": "F78 1.75, Si43 2.40, Si55 2.47, Ge46 2.44"}, "hirshfeld_charges_e": {"Si43": -0.01, "Ge54": 0.19}, "gap_eV": {"r²SCAN+rVV10": 1.41, "HSE06-D3(BJ)": 1.82}, "band_edges_from_the_vacuum_eV": {"r²SCAN+rVV10": {"highest_filled": -7.05, "lowest_empty": -5.64}, "HSE06-D3(BJ)": {"highest_filled": -7.38, "lowest_empty": -5.55}}, "dipole_e_Å": -1.4}, {"state": "the arriving gas", "is": "a molecule of F₂", "lengths_Å": {"F81–F82": 1.4}, "bonded_neighbours_Å": {"F81": "F82 1.40", "F82": "F81 1.40"}, "hirshfeld_charges_e": {"F81": 0.0, "F82": 0.0}, "homo_lumo_gap_eV": {"r²SCAN+rVV10": 4.66, "HSE06-D3(BJ)": 7.13}}, {"state": "the surface after the step", "is": "a minimum", "energy_eV": -6.46, "lengths_Å": {"Ge54–F81": 1.73, "Si43–F82": 1.63, "F81–F82": 2.61, "Ge54–Si43": 3.77}, "bonded_neighbours_Å": {"Si43": "F82 1.63, Si34 2.34, Si51 2.34, Si35 2.38", "Ge54": "F81 1.73, F78 1.77, Si55 2.45, Ge46 2.50", "F81": "Ge54 1.73", "F82": "Si43 1.63"}, "hirshfeld_charges_e": {"Si43": 0.16, "Ge54": 0.36, "F81": -0.22, "F82": -0.15}, "gap_eV": {"r²SCAN+rVV10": 1.54, "HSE06-D3(BJ)": 1.97}, "band_edges_from_the_vacuum_eV": {"r²SCAN+rVV10": {"highest_filled": -7.25, "lowest_empty": -5.7}, "HSE06-D3(BJ)": {"highest_filled": -7.58, "lowest_empty": -5.62}}, "dipole_e_Å": -1.5}]}, "structures": {"about": "Positions in Å of the reacting groups and the atoms that hold them, with the vacuum along +z. The minima and saddles are r²SCAN+rVV10's. The slab is periodic in its plane, so two bonded atoms may be printed a cell apart.", "the surface before the step": "Si34 5.54 8.31 12.62; Si35 2.77 11.06 12.39; Si43 4.11 9.76 13.85; Ge46 1.30 6.95 13.96; Si51 5.00 11.49 15.14; Ge54 2.25 8.88 15.09; Si55 0.49 10.61 15.10; F78 2.72 8.51 16.73", "the surface after the step": "Si34 5.64 8.32 12.51; Si35 2.76 11.00 12.42; Si43 4.30 9.77 13.76; Ge46 1.21 6.96 14.11; Si51 5.04 11.50 15.15; Ge54 1.35 8.74 15.87; Si55 0.24 10.81 15.17; F78 -0.03 8.18 16.83; F81 2.56 8.82 17.10; F82 3.57 8.66 14.70"}, "run_times": ["r²SCAN+rVV10 relaxation in VASP, with the learned potential PET-MAD choosing the steps (80 atoms): 667 s on 16 vCPUs (AMD EPYC).", "r²SCAN+rVV10 single point in VASP, after a rough start in RPBE, 11 runs (80 to 82 atoms): 310 to 521 s each on 32 vCPUs (AMD EPYC, Intel Xeon).", "search for the step's paths with the learned potential PET-MAD and D3(BJ), 2 runs (82 atoms): 1,630 to 5,653 s each on 16 vCPUs (AMD EPYC).", "starts for a second search with the learned potential PET-MAD and D3(BJ), 2 runs (82 atoms): 198 to 271 s each on 8 vCPUs (AMD EPYC, Intel Xeon).", "searches for saddles and their ends with a learned potential, and not DFT, 2 runs (82 atoms): 38 to 81 s each on one shared H100.", "search for the lowest product with the learned potential PET-MAD and D3(BJ) (82 atoms): 243 s on 16 vCPUs (AMD EPYC).", "r²SCAN+rVV10 relaxation in VASP, with the learned potential PET-MAD choosing the steps, 7 runs (80 to 82 atoms): 494 to 1,647 s each on 32 vCPUs (AMD EPYC, Intel Xeon).", "r²SCAN+rVV10 relaxation of a molecule in VASP, with the learned potential PET-MAD choosing the steps (2 atoms): 123 s on 8 vCPUs (AMD EPYC).", "r²SCAN+rVV10 single point of a molecule in VASP, after a rough start in RPBE (2 atoms): 95 s on 8 vCPUs (AMD EPYC).", "rev-vdW-DF2 single point of a molecule in VASP, after a rough start in RPBE (2 atoms): 82 s on 8 vCPUs (AMD EPYC).", "RPBE single point of a molecule in VASP, after a rough start in RPBE (2 atoms): 48 s on 8 vCPUs (AMD EPYC).", "HSE06-D3(BJ) single point of a molecule in VASP, after a rough start in RPBE (2 atoms): 30 s on 8 vCPUs (AMD EPYC).", "rev-vdW-DF2 single point in VASP, after a rough start in RPBE, 6 runs (80 to 82 atoms): 271 to 339 s each on 16 vCPUs (AMD EPYC, Intel Xeon).", "RPBE single point in VASP, after a rough start in RPBE, 6 runs (80 to 82 atoms): 199 to 606 s each on 16 vCPUs (AMD EPYC, Intel Xeon).", "HSE06-D3(BJ) single point in VASP, after a rough start in RPBE, 6 runs (80 to 82 atoms): 1,542 to 4,640 s each on 32 vCPUs (AMD EPYC, Intel Xeon).", "r²SCAN+rVV10 force constants by finite differences in VASP, 6 runs (80 to 82 atoms): 3,474 to 5,752 s each on 32 vCPUs (AMD EPYC, Intel Xeon).", "r²SCAN+rVV10 force constants by finite differences in VASP (2 atoms): 323 s on 8 vCPUs (AMD EPYC).", "r²SCAN+rVV10 search for saddles and their ends in VASP, with the learned potential PET-MAD choosing the steps (82 atoms): 38,082 s on 32 vCPUs (Intel Xeon).", "search for open lines to the bond with the learned potential PET-MAD and D3(BJ) (82 atoms): 554 s on 16 vCPUs (Intel Xeon).", "search for an intact product with the learned potential PET-MAD and D3(BJ) (82 atoms): 208 s on 16 vCPUs (Intel Xeon)."]}